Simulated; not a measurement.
{"formula": "Cu2CdSiTeSe3", "space_group": "Cm", "property": "spin–orbit splittings at the band edges", "method": {"name": "r²SCAN with spin–orbit coupling", "program": "dft", "known_error": "In our tests on 11 semiconductors with no atom heavier than tellurium, r²SCAN's split-off energies were typically 5% under the measured ones (in Carrier and Wei, arXiv:cond-mat/0403409), while its gaps are usually too narrow, and its spin splittings have had only one test against measurement (Sakano et al., arXiv:1205.3005)."}, "notes": ["The bands, and so the gap, were made self-consistent with spin–orbit coupling, with no atom moved.", "The remaining notes are on the crystal's structure and ground state.", "r²SCAN puts Cu's and Ag's filled d levels too high, so such a compound's gap is typically 0.6 to 1.1 eV too narrow, and can close."], "caution": "Some of these results are doubtful; see the notes after them.", "values": {"r²SCAN_gap_without_the_coupling_eV": 0.69, "r²SCAN_gap_with_the_coupling_eV": 0.62, "valence_top_at": "Γ", "conduction_bottom_at": "Γ", "valence_split_off_energy_eV": 0.2, "valence_spin_splitting_meV": 0, "valence_spin_splitting_coefficient_α_eV_Å": 0.24, "conduction_spin_splitting_meV": 0, "conduction_spin_splitting_coefficient_α_eV_Å": 0.32}, "structure": {"cell": {"a": 8.287, "b": 8.237, "c": 6.878, "beta": 126.03}, "sites": [["Cu", "4b", 0, 0.2373, 0], ["Cd", "2a", 0.4943, 0, 0.4776], ["Si", "2a", 0.9767, 0, 0.4798], ["Te", "2a", 0.3524, 0, 0.7599], ["Se", "2a", 0.8913, 0, 0.7448], ["Se", "4b", 0.3576, 0.2779, 0.2237]], "relaxed_in": "r²SCAN", "starting_structure": "a calculated one from the Open Quantum Materials Database"}, "ground_state": {"method": "r²SCAN", "program": "dft", "energy_above_hull_meV_per_atom": 21, "magnetic_order": "none"}, "notes_on_the_results": {"notes": ["r²SCAN's gap with the coupling, 0.62 eV, is well under HSE06's with spin–orbit coupling, 1.26, which can make the spin splittings many times too large.", "Without the coupling, the valence edge at Γ has three levels within 120 meV. With it, the second pair of levels there lies 80 meV lower than the first, and the third 262 meV lower. That fits one threefold level which the crystal field has split, with a split-off energy of 201 meV, though the levels' orbitals weren't examined.", "Without the coupling, the conduction edge isn't a threefold level that lies clear of the other bands, so it gets no split-off energy.", "Spins at the valence edge: the band's two branches lie within 1 meV of each other. Near Γ they part by 2αk, with a linear coefficient α of 0.24 eV Å along [0 1 0], 0.08 roughly along [0 0 1], and next to nothing at right angles to both. The spins keep mostly to one axis, along [2 0 −3]. Their component along it makes up 100% of their squared length, with each direction of k weighted by its splitting squared. By the same measure, Rashba's pattern makes up 57%. But the spin–orbit field that splits the branches keeps less to one axis than the spins do, since they follow it more fully along some axes than along others. The field's share, which is the largest α² over the sum of α² along α's three principal axes, is 91%, and counts as the overall share.", "Spins at the conduction edge: the band's two branches lie within 1 meV of each other. Near Γ they part by 2αk, with a linear coefficient α of 0.32 eV Å along [3 0 −2], 0.14 along [0 1 0], and next to nothing at right angles to both. The spins circle round the point at right angles to k, in Rashba's pattern. Their component along any one axis makes up at most 84% of their squared length, with each direction of k weighted by its splitting squared. By the same measure, Rashba's pattern makes up 85%."]}, "run_times": {"this_property": ["r²SCAN+SOC single point with band energies (8 atoms, 75 k-points, with a search for the band edges over many further k-points): 37 s on 16 vCPUs (AMD EPYC)."]}}